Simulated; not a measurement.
{"formula": "NaTeF5", "space_group": "Pnma", "property": "refractive index and optical absorption", "method": {"name": "r²SCAN by independent particles, moved to HSE06's gap, without excitons, local fields, phonons or spin–orbit coupling", "program": "dft", "known_error": "In our tests on 54 crystals with direct gaps over 1.2 eV, it missed the refractive index measured below the gap by 3% on average, while Abbe numbers were about a quarter too high, and absorption near the edge was often only half the measured."}, "notes": ["If p, d or f levels of Te form a band edge, spin–orbit coupling mixes them, which can brighten a weak or forbidden transition, though not one that parity forbids, and can shrink the spread between polarisations.", "The onsets rest on HSE06's gap, which is too narrow in such halides, and leave out excitons, which lower a real edge and so take back part of that error. In our tests on five, that gap lay from 1.5 eV under the measured edge of absorption to 0.3 above it.", "The remaining notes are on the crystal's structure and ground state.", "The gap of a halide in r²SCAN is typically 25 to 35% too narrow, by our tests.", "With spin–orbit coupling a gap in r²SCAN is usually too narrow, so it needn't be nearer the real one than the gap without."], "caution": "Some of these results are doubtful; see the notes after them.", "values": {"refractive_index_at_long_wavelengths": 1.52, "electronic_permittivity": 2.3, "refractive_index_at_589_nm": 1.53, "refractive_index_at_589_nm_by_polarisation": {"along a": 1.56, "along b": 1.56, "along c": 1.47}, "birefringence_at_long_wavelengths": 0.086, "birefringence_at_589_nm": 0.092, "abbe_number": 48, "onset_of_direct_absorption_at_1_per_μm_eV": 7.12, "onset_above_band_gap_eV": 0.21, "onset_of_direct_absorption_at_10_per_μm_eV": 7.2, "direct_absorption_at_589_nm_per_μm": 0, "efficiency_of_an_ideal_solar_cell_0.5_μm_thick_by_direct_absorption_percent": 0.0}, "structure": {"cell": {"a": 10.177, "b": 5.88, "c": 7.123}, "sites": [["Na", "4c", 0.0022, 0.25, 0.1802], ["Te", "4c", 0.2355, 0.25, 0.6502], ["F", "4c", 0.1928, 0.25, 0.39], ["F", "8d", 0.0991, 0.0167, 0.645], ["F", "8d", 0.1351, 0.5236, 0.0486]], "relaxed_in": "r²SCAN", "starting_structure": "a measured one from the Crystallography Open Database"}, "ground_state": {"method": "r²SCAN", "program": "dft", "energy_above_hull_meV_per_atom": 0, "magnetic_order": "none"}, "notes_on_the_results": {"notes": ["Every transition is moved up by 0.95 eV, which makes the least direct gap 6.91 eV, as in HSE06. That is also its band gap.", "The transition across r²SCAN's least direct gap, at Γ, is weak: its Kane energy 2|p|²/m is 0.26 eV, as a mean over polarisations (0.00 along a, 0.00 along b and 0.77 along c). The first transition at that point whose mean Kane energy is 1 eV or more lies 0.31 eV higher.", "Some polarisation reaches 1 per μm at 6.95 eV, and at 7.18 eV all of them do, a spread of 0.23 eV. By axis, it is first reached at 7.18 eV along a, 7.14 eV along b and 6.95 eV along c.", "Up to 14 eV, the mean ε₂, smoothed, has peaks of 4.1 at 8.3 eV, 2.1 at 11.2 eV, 1.7 at 12.2 eV and 2.0 at 12.7 eV.", "Spin–orbit coupling, which is left out, narrows the least direct gap by 0.11 eV, and may move the onsets by as much."]}, "run_times": {"this_property": ["HSE06 single point with band energies (28 atoms, 18 k-points, bands at 7 k-points): 31 s on 16 vCPUs (AMD EPYC).", "r²SCAN single point with independent-particle optics, 2 runs (28 atoms, 54 k-points): 46 s (1 k-point for the optics, 60 empty bands) and 19 min (95 empty bands) on 4 vCPUs (AMD EPYC).", "Together these used 86 vCPU-minutes."]}}